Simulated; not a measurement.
{"formula": "CsDyS4", "space_group": "P4/nbm", "property": "point defect", "of": {"defect": "As on S's site"}, "method": {"name": "r²SCAN+rVV10 supercell at one k-point, searched from several starting structures in PBEsol, corrected for its size, and set against HSE06's band edges", "program": "VASP 6.6.1, with our DFT code for the band edges and the permittivity, and pydefect 0.10.1 for the correction", "known_error": "Twenty-four acceptors' levels were 0.26 eV from measured ones on average, and mostly too deep; formation energies were 0.5 eV off for Schottky and Frenkel pairs, nearly all in halides, and a like calculation of neutral oxygen vacancies was 0.8 eV off."}, "notes": ["Charges from +3 to −1 were calculated, in a supercell of 48 atoms whose images lie 11.9 Å apart. There, at one mean-value k-point, away from Γ, VASP relaxed 15 defect structures with PBEsol, and then, with r²SCAN+rVV10, the best at each charge that the defect held. A relaxation stops, often at its first step in the second functional, once it is predicted to gain under 4 meV more in the first or 8 meV in the second, and that gain is counted. One that runs out of steps may have up to 50 meV left. The size correction (after Kumagai and Oba) uses a static permittivity of 7.0 to 10.0 by axis.", "The remaining notes are on the crystal's structure and ground state.", "Dy is calculated as trivalent, with its 4f electrons held in the core, so their moment and levels are left out. Its PAW file is pslibrary's, regenerated with an added f projector that was set by agreement with VASP.", "The gap in r²SCAN+rVV10 is typically 20 to 30% too narrow, by our tests."], "caution": "Some of these results are doubtful; see the notes after them.", "structure": {"origin_choice": 2, "cell": {"a": 5.931, "c": 8.568}, "sites": [["Cs", "2a", 0.25, 0.25, 0], ["Dy", "2b", 0.25, 0.25, 0.5], ["S", "8m", 0.1245, 0.8755, 0.3125]], "relaxed_in": "r²SCAN+rVV10", "starting_structure": "a calculated one from the Alexandria database"}, "values": {"host_band_gap_eV": 1.99, "stable_charges": [0, -1], "transition_levels": [{"charges": "0/-1", "above_valence_band_eV": 0.61, "below_conduction_band_eV": 1.39}], "formation_energy_with_fermi_level_at_valence_band_top_eV": {"0": 2.61, "-1": 3.22}, "formation_energy_with_fermi_level_in_mid_gap_eV": 2.22, "growth_for_these_energies": {"favours_the_defect": "most", "chemical_potentials_from_elements_at_0_K_eV": {"As": -0.98, "S": -0.07}, "in_equilibrium_with": ["solid Cs₂S₅ from the Materials Project", "solid Dy₆S₁₁ (structure by analogy)", "solid CsDyS₂ from the Materials Project", "solid Cs₃AsS₄ from Alexandria"]}, "unpaired_electrons": {"0": 1, "-1": 0}}, "ground_state": {"method": "r²SCAN+rVV10", "program": "our DFT code", "energy_above_hull_meV_per_atom": 2, "magnetic_order_without_4f_moments": "none"}, "notes_on_the_results": {"notes": ["Aligned by the mean electrostatic potential, HSE06's valence-band top lies 0.34 eV below r²SCAN+rVV10's, and its conduction-band bottom 0.28 eV above r²SCAN+rVV10's, whose gap is 1.37 eV with the supercell's settings. The 4f electrons of Dy are held in the core, so any band edge, level or trapping that they would bring is left out. Unless it is said below, a deep level stays put while those edges move, so its depth changes by that edge's shift.", "No positive state was found to be stable in the gap (though the crossing (+1/0) lies only 0.44 eV inside the valence band).", "At a charge of −1, it has 1 S at 2.27 Å, where S had 1 S at 2.11 Å. At a charge of 0, with one unpaired electron and 35% of the atoms' spin on one As, it has 1 S at 2.23 Å, where S had 1 S at 2.11 Å.", "These energies put the crystal 2 meV per atom above its competing phases of other formulas, which is within the functional's error, so it is taken as level with them, which narrows the chemical potentials' range or fixes them.", "The following capture's numbers are only for information, and aren't settled, since its level may in truth be shallow. At a charge of 0 the defect can capture an electron from the conduction-band bottom, which frees 1.38 eV. The atoms then move, by 2.1 amu^½ Å in mass-weighted distance, and give 0.33 eV to phonons, so the emission peaks at 1.06 eV. Of that relaxation, 0.15 eV is the correction for the cell's size, mostly for the ions' polarisation beyond it. The motion and its forces are only those within the cell. By the forces that set off that motion, the phonons' mean energy is 29 meV, and so the Huang–Rhys factor is 11. That makes the band 0.23 eV wide at half its height in the cold, and 0.32 eV at 300 K. The two states' parabolas cross 0.86 eV up, which is the classical barrier to capture without light. Any error in HSE06's gap passes into these energies.", "These numbers aren't settled, and are only for information. With the Fermi level at the valence-band top, the formation energy came out at 3.05 eV at a charge of +1.", "With the Fermi level at the valence-band top, the formation energy is 3.82 eV at a charge of +2. By these runs that charge is never stable, and in a larger cell the defect may not keep it.", "The depth of the level (0/−1) is nearly all the valence-band top's move to HSE06's and the size correction, so it may in truth be shallow. Only the nearest neighbours are listed, so longer bonds may be left out."]}, "run_times": {"this_property": ["Our DFT code, r²SCAN single point, 2 runs (12 atoms): 5 s (36 k-points) and 10 s (150 k-points) on 4 vCPUs (AMD EPYC).", "Our DFT code, r²SCAN single point with band energies (12 atoms, 36 k-points, bands at 65 k-points): 7 s on 16 vCPUs (AMD EPYC).", "Our DFT code, r²SCAN single point with band energies, 2 runs (12 atoms): 7 s (36 k-points, bands at 17 k-points) and 8 s (64 k-points, bands at 4 k-points) on 4 vCPUs (AMD EPYC).", "Our DFT code, HSE06 single point with band energies (12 atoms, 64 k-points, bands at 1 k-point): 84 s on 16 vCPUs (AMD EPYC).", "Our DFT code, r²SCAN DFPT Γ-point phonons, permittivity and Born charges with their ground state (12 atoms, 64 k-points, 64-point k-mesh for the field's response in a reduced basis, 672-point k-mesh for the sum of the electric susceptibility): 3.4 min on 16 vCPUs (AMD EPYC).", "pydefect, finite-size charge corrections, 17 runs: 2 to 3 s each on 4 vCPUs (AMD EPYC), summing to 36 s.", "Its runs, timed or not, include those on the perfect crystal, and any on an element, but not those behind its hull of competing phases."]}}